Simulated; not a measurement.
{"material": "amorphous Hf₆₈La₁₉Al₇Zr₆ oxide", "family": "amorphous high-κ oxides", "design": {"base": "Hf", "second": "Al", "second_percent": 7, "third": "Zr", "third_percent": 6, "fourth": "La", "fourth_percent": 19, "nitrogen": 0}, "nominal_atomic_percent": {"Al": 2.44, "Hf": 23.69, "La": 6.62, "O": 65.16, "Zr": 2.09}, "method": "One cell of this glass, which learned potentials quenched from the melt and DFT then relaxed. One cell's values scatter about the glass's. Springs kept the hot anions from pairing. So fast a quench leaves more disorder than a real glass has, and the composition may really crystallise or unmix. VASP then calculated the cells in r²SCAN+rVV10 at one k-point, without spin. A cell counts as relaxed if no force is over 0.15 eV/Å. A learned potential proposes how the ions follow a strain or a field, and directions in which it slides are pinned. That can leave one cell's modulus a fifth too high. The moduli are Voigt's averages, an upper bound. Neighbours are counted within 1.32 times the cation's usual distance to its three nearest anions, and their means are over the cations. The mean bond length averages each kind of bond's median. The formation energy is from the elements' crystals and molecules, whose runs had their own cutoff and k-meshes, with no correction. The electrons' responses are plain r²SCAN's. The spectrum is of independent electrons on a finer mesh, with the empty bands raised by HSE06's shift. Tauc's line is fitted where α is 30,000 to 200,000 per cm, and no gap is given where it ends well below the cells' lowest transitions. The index is at 633 nm, from ε∞ in a finite field, with that spectrum's dispersion.", "check_against_measurements": {"summary": "Against measurements on dense films and bulk glasses of oxides and oxynitrides, this method's mean error, and its root-mean-square error in a change, were: density 1% low and 5% (45 cases); Young's modulus 18% low and 21% (29 cases); index 1% high and 3% (34 cases); dielectric constant κ 3% low and 37% (76 cases); Tauc gap 13% low and 23% (31 cases, and 1 with no value). Over amorphous materials of all sorts, they were 1% high and 2% for 50 bond lengths, and 1% high and 13% for 53 coordination numbers. No formation energy or thermal conductivity was compared.", "properties": {"density": {"bar": "met", "least_change_taken_as_resolved": "12%"}, "Young's modulus": {"bar": "missed, with an error in a change of 21% (23% among films), against a bar of 11% and 64% for predicting no change", "least_change_taken_as_resolved": "26%"}, "refractive index": {"bar": "missed, with an error in a change of 4.1% among films, against a bar of 3.5% and 19% for predicting no change", "least_change_taken_as_resolved": "7%"}, "dielectric constant κ": {"bar": "missed, with an error in a change of 37% (45% among films), against a bar of 15% and 90% for predicting no change", "least_change_taken_as_resolved": "57%"}, "Tauc gap": {"bar": "missed, with an error in a change of 23%, against a bar of 9% and 39% for predicting no change", "least_change_taken_as_resolved": "26%"}, "mean bond length": {"bar": "missed, with an error in a change of 2.7% among films, against a bar of 2% and 22% for predicting no change", "least_change_taken_as_resolved": "4%"}, "mean coordination number": {"bar": "missed, with an error in a change of 13% (15% among films), against a bar of 10% and 69% for predicting no change", "least_change_taken_as_resolved": "17%"}}}, "atoms_in_the_cell": {"Al": 3, "Hf": 23, "La": 7, "O": 65, "Zr": 2}, "density_g_per_cm3": 7.91, "youngs_modulus_gpa": 117.614, "mean_coordination": 6.286, "mean_bond_length_angstrom": 2.17, "formation_energy_ev_per_atom": -3.681, "bulk_modulus_gpa": 93.719, "shear_modulus_gpa": 45.557, "failures": [], "structure_from_the_learned_potential": {"cubic_cell_side_angstrom": 11.039, "positions_angstrom": {"Al": [[10.235, 1.158, 7.089], [5.634, 4.937, 6.384], [7.443, 2.253, 5.822]], "Hf": [[2.219, 6.5, 3.637], [0.744, 3.084, 3.78], [3.943, 9.444, 2.195], [4.627, 6.696, 0.848], [1.466, 8.653, 8.933], [9.036, 3.16, 8.779], [5.026, 6.945, 8.577], [0.987, 8.463, 1.158], [4.474, 2.491, 7.483], [0.041, 5.865, 9.578], [2.16, 0.371, 6.971], [9.087, 5.033, 5.251], [3.216, 8.389, 5.896], [8.107, 6.299, 8.179], [9.385, 7.884, 3.396], [5.033, 0.054, 5.309], [5.361, 1.211, 1.765], [10.346, 2.74, 1.16], [8.587, 5.536, 0.571], [3.892, 3.19, 3.838], [10.739, 0.338, 9.87], [0.126, 7.835, 6.046], [7.507, 0.972, 10.512]], "La": [[0.612, 10.645, 3.868], [8.038, 9.489, 6.605], [7.558, 8.883, 0.145], [1.665, 4.479, 6.915], [5.994, 7.243, 4.286], [4.423, 10.262, 9.568], [2.431, 3.24, 10.982]], "O": [[4.165, 10.913, 0.758], [4.943, 10.867, 3.308], [10.818, 3.926, 5.355], [7.451, 5.567, 6.28], [10.31, 4.575, 10.959], [3.869, 2.706, 1.829], [6.476, 5.283, 1.028], [1.391, 8.39, 4.471], [8.687, 3.87, 1.799], [5.933, 2.401, 3.328], [10.79, 2.05, 8.516], [3.403, 8.28, 8.326], [7.773, 8.6, 4.239], [9.775, 4.903, 7.951], [4.431, 5.517, 10.216], [0.883, 3.751, 1.883], [6.614, 10.6, 9.435], [0.538, 7.098, 7.994], [5.441, 4.746, 4.401], [10.476, 1.774, 2.918], [10.355, 6.533, 4.637], [9.136, 6.87, 9.962], [5.4, 8.022, 10.301], [8.676, 7.283, 1.544], [7.915, 4.681, 9.855], [3.148, 8.124, 0.812], [0.456, 0.895, 5.942], [9.053, 10.626, 10.665], [3.739, 7.985, 3.909], [6.402, 2.487, 0.518], [7.135, 2.423, 9.046], [1.866, 10.793, 8.877], [1.417, 9.243, 6.927], [6.837, 7.846, 8.197], [4.31, 0.384, 7.445], [2.221, 1.875, 3.879], [4.416, 2.763, 9.524], [0.465, 9.578, 10.499], [0.849, 6.812, 2.273], [8.04, 5.798, 3.661], [4.292, 1.97, 5.383], [2.991, 10.431, 5.362], [2.0, 9.89, 2.19], [8.858, 2.239, 6.889], [6.874, 11.034, 1.135], [3.666, 5.797, 2.317], [6.975, 0.565, 5.69], [3.966, 4.334, 6.873], [2.432, 2.286, 7.434], [4.842, 6.734, 6.473], [2.307, 4.483, 4.254], [2.066, 6.618, 5.863], [1.515, 4.585, 9.27], [6.108, 5.251, 8.315], [1.16, 7.217, 10.474], [5.278, 9.185, 5.855], [10.439, 9.193, 2.298], [9.82, 10.729, 7.963], [9.221, 7.486, 6.961], [6.228, 3.199, 6.623], [8.128, 3.333, 4.562], [0.7, 1.61, 0.113], [9.26, 2.073, 10.533], [5.616, 8.144, 1.936], [10.055, 9.28, 5.135]], "Zr": [[5.966, 3.987, 10.154], [6.997, 4.069, 2.994]]}}, "structure_relaxed_by_dft": {"cubic_cell_side_angstrom": 11.024, "positions_angstrom": {"Al": [[10.216, 1.109, 7.078], [5.585, 4.904, 6.359], [7.436, 2.254, 5.841]], "Hf": [[2.187, 6.479, 3.626], [0.708, 3.096, 3.818], [3.968, 9.413, 2.214], [4.637, 6.678, 0.83], [1.427, 8.662, 8.899], [9.018, 3.122, 8.761], [4.998, 6.934, 8.552], [1.032, 8.478, 1.134], [4.45, 2.471, 7.511], [11.006, 5.89, 9.554], [2.153, 0.357, 6.93], [9.128, 5.222, 5.356], [3.233, 8.36, 5.887], [8.021, 6.212, 8.151], [9.376, 7.87, 3.363], [5.03, 0.057, 5.315], [5.408, 1.203, 1.804], [10.338, 2.782, 1.167], [8.536, 5.523, 0.562], [3.877, 3.178, 3.842], [10.766, 0.37, 9.859], [0.155, 7.815, 5.993], [7.509, 0.972, 10.519]], "La": [[0.614, 10.646, 3.83], [8.007, 9.436, 6.519], [7.565, 8.881, 0.132], [1.641, 4.447, 6.927], [5.991, 7.22, 4.287], [4.387, 10.232, 9.589], [2.44, 3.372, 0.002]], "O": [[4.25, 10.875, 0.774], [4.957, 10.837, 3.321], [10.778, 3.991, 5.382], [7.322, 5.524, 6.261], [10.294, 4.612, 10.98], [3.884, 2.679, 1.851], [6.444, 5.308, 0.973], [1.43, 8.379, 4.445], [8.659, 3.883, 1.814], [5.958, 2.395, 3.375], [10.777, 2.022, 8.489], [3.372, 8.256, 8.335], [7.763, 8.62, 4.212], [9.739, 4.869, 7.945], [4.37, 5.494, 10.193], [0.867, 3.794, 1.936], [6.578, 10.578, 9.481], [0.414, 7.156, 7.976], [5.399, 4.74, 4.41], [10.449, 1.792, 2.917], [10.487, 6.529, 4.49], [9.054, 6.867, 9.913], [5.426, 7.977, 10.265], [8.666, 7.268, 1.526], [7.913, 4.637, 9.827], [3.17, 8.149, 0.763], [0.45, 0.909, 5.914], [9.064, 10.625, 10.618], [3.745, 7.949, 3.895], [6.397, 2.482, 0.528], [7.105, 2.404, 9.043], [1.834, 10.793, 8.846], [1.44, 9.229, 6.889], [6.857, 7.831, 8.117], [4.295, 0.367, 7.441], [2.195, 1.881, 3.892], [4.386, 2.745, 9.552], [0.495, 9.603, 10.504], [0.898, 6.811, 2.199], [8.073, 5.859, 3.703], [4.278, 1.96, 5.391], [3.008, 10.407, 5.337], [2.036, 9.896, 2.193], [8.829, 2.169, 6.912], [6.956, 0.022, 1.197], [3.625, 5.785, 2.276], [6.984, 0.552, 5.681], [3.953, 4.334, 6.927], [2.419, 2.272, 7.41], [4.795, 6.723, 6.465], [2.296, 4.475, 4.271], [2.054, 6.615, 5.882], [1.459, 4.613, 9.257], [6.095, 5.245, 8.339], [1.133, 7.234, 10.424], [5.31, 9.163, 5.85], [10.448, 9.176, 2.278], [9.856, 10.642, 7.935], [9.185, 7.134, 6.647], [6.19, 3.165, 6.636], [8.142, 3.408, 4.663], [0.721, 1.682, 0.106], [9.261, 2.089, 10.53], [5.623, 8.114, 1.937], [10.049, 9.251, 5.127]], "Zr": [[5.948, 3.972, 10.159], [7.057, 4.053, 3.112]]}}, "run_times": ["melt and quench on the learned potential PET-MAD-S 1.6 (with VASP's single points, to correct its pressure), 6 runs (98 to 103 atoms): 6,865 to 13,785 s each on 4 vCPUs (AMD EPYC).", "r²SCAN+rVV10 relaxation in VASP, 6 runs (98 to 103 atoms): 817 to 6,645 s each on 16 vCPUs (AMD EPYC).", "r²SCAN response to a field in VASP, 4 runs (98 to 103 atoms): 1,812 to 3,550 s each on 16 vCPUs (AMD EPYC, Intel Xeon).", "r²SCAN+rVV10 force constants in VASP, 4 runs (98 to 103 atoms): 529 to 1,631 s each on 16 vCPUs (AMD EPYC, Intel Xeon).", "r²SCAN+rVV10 elastic constants in VASP, 6 runs (98 to 103 atoms): 1,655 to 2,776 s each on 16 vCPUs (AMD EPYC, Intel Xeon).", "HSE06 levels in VASP, 4 runs (98 to 103 atoms): 281 to 408 s each on 16 vCPUs (AMD EPYC, Intel Xeon).", "r²SCAN optical spectrum in VASP, 4 runs (98 to 103 atoms): 815 to 1,125 s each on 16 vCPUs (AMD EPYC, Intel Xeon)."]}